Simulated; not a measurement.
{"material": "amorphous La₀.₅Y₀.₅O₀.₉₁N₀.₃₉ on GaN", "family": "amorphous insulators on GaN and silicon carbide", "design": {"channel": "GaN", "host": "La", "guest": "Y", "share": 0.5, "nitrogen": 0.3}, "what": "one periodic stack of amorphous La₀.₅Y₀.₅O₀.₉₁N₀.₃₉ and GaN(0001), with two interfaces", "formula": "Ga120La22Y22H18N140O45", "method": "Quenched from the melt with the learned potential PET-MAD, and partly relaxed in r²SCAN with the channel's inner planes held. The barriers use this stack's line-up, HSE06 edges for the channel, and dielectric-dependent PBE0 edges for the vibrating glass. The channel is two mirrored halves, whose backs are capped with hydrogen and face each other across a gap.", "check_against_measurements": {"summary": "Barriers for holes were compared with 18 photoemission values from three groups, mostly of simple oxides on GaN. A change of insulator within one group's values was 0.63 eV off, against 1.03 eV for predicting no change, but among the metal oxides alone it was hardly better than predicting no change. Barriers for electrons failed the same check (1.6 eV off, no better than no change), and oxynitrides, the interface's own dipole and the other properties are unchecked.", "properties": {"barrier for holes": {"bar": "missed, with an error in a change of 0.63 eV, where 0.5 was allowed and predicting no change gives 1.03", "least_change_taken_as_resolved": "0.65 eV"}}, "failed": {"barrier for electrons": "an error in a change of 1.63 eV, against a bar of 0.50 and 1.60 for predicting no change"}}, "known_limit": "Against 12 measured cases on GaN and SiC, ten of this method's conduction edges were within about 0.8 eV, as often high as low. MgO's was about 3 eV too low, and that of an oxide of Al and Ti 1.5 eV too high. So a change in the barrier for electrons between insulators was no better than predicting none.", "caveats": ["By our own rule, a cell is partly crystallised if its cations' strongest Bragg peak is over half a perfect crystal's. Glassy ones have 0.15 to 0.4 of it, and some lie between.", "The hybrid's gaps of these glasses can miss those of real films by about 2 eV either way. Silica's is 9.9 eV against a measured 8.9 (Afanas'ev and Stesmans, 2000), and MgO's barriers on GaN are 2.3 eV for holes and 0.1 for electrons, against a measured 1.2 and 2.8 (Supardan and colleagues, 2019)."], "against_photoemission": "This very pair wasn't compared. In the check's La₂O₃ on GaN, the barrier for holes is 0.97 eV below one group's measured value. Nitrogen moves the valence edge, and this design may miss by another amount.", "quench_ps": 13.8, "partly_crystallised": false, "strongest_bragg_peak_of_the_cations": 0.308, "barriers_ev": {"electrons": 0.207, "holes": -0.207}, "r2scan_gap_at_one_k_point_ev": 1.41, "largest_force_left_ev_angstrom": 0.029, "structure_from_learned_potential": {"lattice_angstrom": [[9.567, 5.524, 0.0], [-9.567, 5.524, 0.0], [0.0, 0.0, 49.436]], "sites_fractional": [["Ga", 0.0178, 0.5092, 0.5687], ["Ga", 0.1604, 0.842, 0.5706], ["Ga", 0.0046, 0.0097, 0.5646], ["Ga", 0.1562, 0.3116, 0.5679], ["Ga", 0.3464, 0.6568, 0.5688], ["Ga", 0.353, 0.1762, 0.5703], ["Ga", 0.4909, 0.512, 0.5671], ["Ga", 0.6841, 0.84, 0.568], ["Ga", 0.4866, 0.98, 0.5687], ["Ga", 0.6745, 0.3296, 0.5686], ["Ga", 0.8181, 0.6447, 0.5689], ["Ga", 0.823, 0.183, 0.568], ["N", 0.1816, 0.6804, 0.5571], ["N", 0.3307, 0.9986, 0.5561], ["N", 0.1791, 0.1614, 0.5534], ["N", 0.3164, 0.4847, 0.5524], ["N", 0.5081, 0.8272, 0.5554], ["N", 0.5125, 0.348, 0.5559], ["N", 0.6674, 0.6685, 0.5541], ["N", 0.8394, 0.016, 0.555], ["N", 0.6477, 0.1544, 0.5534], ["N", 0.8429, 0.4943, 0.5545], ["N", 0.9882, 0.8284, 0.5565], ["N", 0.0011, 0.3357, 0.5549], ["Ga", 0.1691, 0.669, 0.5162], ["Ga", 0.3329, 0.0002, 0.516], ["Ga", 0.1695, 0.1673, 0.5143], ["Ga", 0.3311, 0.4982, 0.5141], ["Ga", 0.501, 0.8327, 0.5154], ["Ga", 0.5017, 0.3353, 0.5158], ["Ga", 0.6669, 0.6668, 0.515], ["Ga", 0.8334, 0.0023, 0.5149], ["Ga", 0.6639, 0.1651, 0.5146], ["Ga", 0.8345, 0.4988, 0.5151], ["Ga", 0.9985, 0.8317, 0.5156], ["Ga", 0.0007, 0.3342, 0.5154], ["N", 0.0, 0.5, 0.5021], ["N", 0.1667, 0.8333, 0.5021], ["N", 0.0, 0.0, 0.5021], ["N", 0.1667, 0.3333, 0.5021], ["N", 0.3333, 0.6667, 0.5021], ["N", 0.3333, 0.1667, 0.5021], ["N", 0.5, 0.5, 0.5021], ["N", 0.6667, 0.8333, 0.5021], ["N", 0.5, 0.0, 0.5021], ["N", 0.6667, 0.3333, 0.5021], ["N", 0.8333, 0.6667, 0.5021], ["N", 0.8333, 0.1667, 0.5021], ["Ga", 0.0, 0.5, 0.4625], ["Ga", 0.1667, 0.8333, 0.4625], ["Ga", 0.0, 0.0, 0.4625], ["Ga", 0.1667, 0.3333, 0.4625], ["Ga", 0.3333, 0.6667, 0.4625], ["Ga", 0.3333, 0.1667, 0.4625], ["Ga", 0.5, 0.5, 0.4625], ["Ga", 0.6667, 0.8333, 0.4625], ["Ga", 0.5, 0.0, 0.4625], ["Ga", 0.6667, 0.3333, 0.4625], ["Ga", 0.8333, 0.6667, 0.4625], ["Ga", 0.8333, 0.1667, 0.4625], ["N", 0.1667, 0.6667, 0.4495], ["N", 0.3333, 1.0, 0.4495], ["N", 0.1667, 0.1667, 0.4495], ["N", 0.3333, 0.5, 0.4495], ["N", 0.5, 0.8333, 0.4495], ["N", 0.5, 0.3333, 0.4495], ["N", 0.6667, 0.6667, 0.4495], ["N", 0.8333, 1.0, 0.4495], ["N", 0.6667, 0.1667, 0.4495], ["N", 0.8333, 0.5, 0.4495], ["N", 0.0, 0.8333, 0.4495], ["N", 1.0, 0.3333, 0.4495], ["Ga", 0.1667, 0.6667, 0.4099], ["Ga", 0.3333, 1.0, 0.4099], ["Ga", 0.1667, 0.1667, 0.4099], ["Ga", 0.3333, 0.5, 0.4099], ["Ga", 0.5, 0.8333, 0.4099], ["Ga", 0.5, 0.3333, 0.4099], ["Ga", 0.6667, 0.6667, 0.4099], ["Ga", 0.8333, 1.0, 0.4099], ["Ga", 0.6667, 0.1667, 0.4099], ["Ga", 0.8333, 0.5, 0.4099], ["Ga", 0.0, 0.8333, 0.4099], ["Ga", 1.0, 0.3333, 0.4099], ["N", 0.0, 0.5, 0.397], ["N", 0.1667, 0.8333, 0.397], ["N", 0.0, 0.0, 0.397], ["N", 0.1667, 0.3333, 0.397], ["N", 0.3333, 0.6667, 0.397], ["N", 0.3333, 0.1667, 0.397], ["N", 0.5, 0.5, 0.397], ["N", 0.6667, 0.8333, 0.397], ["N", 0.5, 0.0, 0.397], ["N", 0.6667, 0.3333, 0.397], ["N", 0.8333, 0.6667, 0.397], ["N", 0.8333, 0.1667, 0.397], ["Ga", 0.0, 0.5, 0.3574], ["Ga", 0.1667, 0.8333, 0.3574], ["Ga", 0.0, 0.0, 0.3574], ["Ga", 0.1667, 0.3333, 0.3574], ["Ga", 0.3333, 0.6667, 0.3574], ["Ga", 0.3333, 0.1667, 0.3574], ["Ga", 0.5, 0.5, 0.3574], ["Ga", 0.6667, 0.8333, 0.3574], ["Ga", 0.5, 0.0, 0.3574], ["Ga", 0.6667, 0.3333, 0.3574], ["Ga", 0.8333, 0.6667, 0.3574], ["Ga", 0.8333, 0.1667, 0.3574], ["N", 0.1667, 0.6667, 0.3445], ["N", 0.3333, 1.0, 0.3445], ["N", 0.1667, 0.1667, 0.3445], ["N", 0.3333, 0.5, 0.3445], ["N", 0.5, 0.8333, 0.3445], ["N", 0.5, 0.3333, 0.3445], ["N", 0.6667, 0.6667, 0.3445], ["N", 0.8333, 1.0, 0.3445], ["N", 0.6667, 0.1667, 0.3445], ["N", 0.8333, 0.5, 0.3445], ["N", 0.0, 0.8333, 0.3445], ["N", 1.0, 0.3333, 0.3445], ["H", 0.3333, 1.0, 0.3238], ["H", 0.1667, 0.1667, 0.3238], ["H", 0.3333, 0.5, 0.3238], ["H", 0.5, 0.8333, 0.3238], ["H", 0.6667, 0.6667, 0.3238], ["H", 0.6667, 0.1667, 0.3238], ["H", 0.8333, 0.5, 0.3238], ["H", 0.0, 0.8333, 0.3238], ["H", 1.0, 0.3333, 0.3238], ["Ga", 0.0, 0.4907, 0.9986], ["Ga", 0.1616, 0.8301, 0.001], ["Ga", 0.0024, 0.006, 0.9949], ["Ga", 0.1597, 0.3272, 0.0139], ["Ga", 0.333, 0.6682, 0.001], ["Ga", 0.3479, 0.1689, 0.996], ["Ga", 0.4906, 0.5027, 0.9988], ["Ga", 0.6629, 0.8498, 0.9999], ["Ga", 0.5113, 0.9941, 0.0023], ["Ga", 0.6741, 0.3322, 0.0019], ["Ga", 0.8255, 0.6631, 0.9955], ["Ga", 0.8069, 0.1406, 0.9994], ["N", 0.1615, 0.6606, 0.0124], ["N", 0.3376, 0.9977, 0.0115], ["N", 0.1753, 0.1652, 0.0125], ["N", 0.3262, 0.4997, 0.015], ["N", 0.4929, 0.8243, 0.0164], ["N", 0.5062, 0.3396, 0.0118], ["N", 0.6623, 0.6726, 0.0102], ["N", 0.8409, 0.9982, 0.0134], ["N", 0.6645, 0.168, 0.0162], ["N", 0.8394, 0.5043, 0.0116], ["N", 0.9931, 0.8332, 0.0107], ["N", 0.985, 0.3183, 0.0126], ["Ga", 0.1663, 0.666, 0.0522], ["Ga", 0.3346, 0.0, 0.0518], ["Ga", 0.1675, 0.1596, 0.0529], ["Ga", 0.3375, 0.5046, 0.0543], ["Ga", 0.4999, 0.8326, 0.0543], ["Ga", 0.5004, 0.3338, 0.0517], ["Ga", 0.6672, 0.6685, 0.0509], ["Ga", 0.8351, 0.9997, 0.0523], ["Ga", 0.6664, 0.167, 0.0542], ["Ga", 0.8343, 0.5021, 0.0517], ["Ga", 0.9972, 0.8328, 0.051], ["Ga", 0.9926, 0.3318, 0.0535], ["N", 0.0, 0.5, 0.0655], ["N", 0.1667, 0.8333, 0.0655], ["N", 0.0, 0.0, 0.0655], ["N", 0.1667, 0.3333, 0.0655], ["N", 0.3333, 0.6667, 0.0655], ["N", 0.3333, 0.1667, 0.0655], ["N", 0.5, 0.5, 0.0655], ["N", 0.6667, 0.8333, 0.0655], ["N", 0.5, 0.0, 0.0655], ["N", 0.6667, 0.3333, 0.0655], ["N", 0.8333, 0.6667, 0.0655], ["N", 0.8333, 0.1667, 0.0655], ["Ga", 0.0, 0.5, 0.1051], ["Ga", 0.1667, 0.8333, 0.1051], ["Ga", 0.0, 0.0, 0.1051], ["Ga", 0.1667, 0.3333, 0.1051], ["Ga", 0.3333, 0.6667, 0.1051], ["Ga", 0.3333, 0.1667, 0.1051], ["Ga", 0.5, 0.5, 0.1051], ["Ga", 0.6667, 0.8333, 0.1051], ["Ga", 0.5, 0.0, 0.1051], ["Ga", 0.6667, 0.3333, 0.1051], ["Ga", 0.8333, 0.6667, 0.1051], ["Ga", 0.8333, 0.1667, 0.1051], ["N", 0.1667, 0.6667, 0.118], ["N", 0.3333, 1.0, 0.118], ["N", 0.1667, 0.1667, 0.118], ["N", 0.3333, 0.5, 0.118], ["N", 0.5, 0.8333, 0.118], ["N", 0.5, 0.3333, 0.118], ["N", 0.6667, 0.6667, 0.118], ["N", 0.8333, 1.0, 0.118], ["N", 0.6667, 0.1667, 0.118], ["N", 0.8333, 0.5, 0.118], ["N", 0.0, 0.8333, 0.118], ["N", 1.0, 0.3333, 0.118], ["Ga", 0.1667, 0.6667, 0.1576], ["Ga", 0.3333, 1.0, 0.1576], ["Ga", 0.1667, 0.1667, 0.1576], ["Ga", 0.3333, 0.5, 0.1576], ["Ga", 0.5, 0.8333, 0.1576], ["Ga", 0.5, 0.3333, 0.1576], ["Ga", 0.6667, 0.6667, 0.1576], ["Ga", 0.8333, 1.0, 0.1576], ["Ga", 0.6667, 0.1667, 0.1576], ["Ga", 0.8333, 0.5, 0.1576], ["Ga", 0.0, 0.8333, 0.1576], ["Ga", 1.0, 0.3333, 0.1576], ["N", 0.0, 0.5, 0.1706], ["N", 0.1667, 0.8333, 0.1706], ["N", 0.0, 0.0, 0.1706], ["N", 0.1667, 0.3333, 0.1706], ["N", 0.3333, 0.6667, 0.1706], ["N", 0.3333, 0.1667, 0.1706], ["N", 0.5, 0.5, 0.1706], ["N", 0.6667, 0.8333, 0.1706], ["N", 0.5, 0.0, 0.1706], ["N", 0.6667, 0.3333, 0.1706], ["N", 0.8333, 0.6667, 0.1706], ["N", 0.8333, 0.1667, 0.1706], ["Ga", 0.0, 0.5, 0.2101], ["Ga", 0.1667, 0.8333, 0.2101], ["Ga", 0.0, 0.0, 0.2101], ["Ga", 0.1667, 0.3333, 0.2101], ["Ga", 0.3333, 0.6667, 0.2101], ["Ga", 0.3333, 0.1667, 0.2101], ["Ga", 0.5, 0.5, 0.2101], ["Ga", 0.6667, 0.8333, 0.2101], ["Ga", 0.5, 0.0, 0.2101], ["Ga", 0.6667, 0.3333, 0.2101], ["Ga", 0.8333, 0.6667, 0.2101], ["Ga", 0.8333, 0.1667, 0.2101], ["N", 0.1667, 0.6667, 0.2231], ["N", 0.3333, 1.0, 0.2231], ["N", 0.1667, 0.1667, 0.2231], ["N", 0.3333, 0.5, 0.2231], ["N", 0.5, 0.8333, 0.2231], ["N", 0.5, 0.3333, 0.2231], ["N", 0.6667, 0.6667, 0.2231], ["N", 0.8333, 1.0, 0.2231], ["N", 0.6667, 0.1667, 0.2231], ["N", 0.8333, 0.5, 0.2231], ["N", 0.0, 0.8333, 0.2231], ["N", 1.0, 0.3333, 0.2231], ["H", 0.3333, 1.0, 0.2437], ["H", 0.1667, 0.1667, 0.2437], ["H", 0.3333, 0.5, 0.2437], ["H", 0.5, 0.8333, 0.2437], ["H", 0.6667, 0.6667, 0.2437], ["H", 0.6667, 0.1667, 0.2437], ["H", 0.8333, 0.5, 0.2437], ["H", 0.0, 0.8333, 0.2437], ["H", 1.0, 0.3333, 0.2437], ["N", 0.388, 0.4675, 0.8565], ["N", 0.6489, 0.9941, 0.9745], ["La", 0.5436, 0.7832, 0.6319], ["La", 0.9599, 0.3812, 0.6947], ["N", 0.4819, 0.1137, 0.7302], ["La", 0.1771, 0.7432, 0.8105], ["O", 0.1295, 0.2781, 0.9128], ["Y", 0.2013, 0.4322, 0.8802], ["O", 0.6529, 0.2876, 0.8436], ["O", 0.4429, 0.9098, 0.6063], ["Y", 0.8772, 0.7827, 0.6274], ["Y", 0.7871, 0.8733, 0.7554], ["O", 0.0717, 0.5481, 0.6068], ["O", 0.3255, 0.334, 0.6594], ["O", 0.1506, 0.7712, 0.8593], ["N", 0.3738, 0.1778, 0.9575], ["O", 0.7518, 0.8753, 0.6045], ["N", 0.7685, 0.5703, 0.6049], ["N", 0.4116, 0.2072, 0.6075], ["La", 0.9958, 0.1293, 0.8193], ["O", 0.3334, 0.9271, 0.918], ["N", 0.3719, 0.9793, 0.7957], ["N", 0.0332, 0.0645, 0.9577], ["O", 0.3604, 0.7011, 0.9641], ["O", 0.934, 0.5782, 0.8196], ["La", 0.8353, 0.9572, 0.6856], ["O", 0.7087, 0.3065, 0.7685], ["La", 0.3765, 0.8958, 0.7507], ["La", 0.8522, 0.3436, 0.8045], ["Y", 0.824, 0.6916, 0.9159], ["O", 0.0699, 0.9363, 0.8204], ["O", 0.0288, 0.4581, 0.9616], ["N", 0.9751, 0.9991, 0.6492], ["La", 0.1941, 0.313, 0.9548], ["O", 0.6107, 0.9347, 0.7586], ["O", 0.691, 0.0044, 0.6533], ["O", 0.3383, 0.1363, 0.8577], ["La", 0.4319, 0.2088, 0.6894], ["La", 0.507, 0.3299, 0.7543], ["Y", 0.5053, 0.6713, 0.9359], ["O", 0.5608, 0.4568, 0.7107], ["Y", 0.8626, 0.4495, 0.6274], ["Y", 0.7504, 0.6235, 0.8151], ["O", 0.3179, 0.6475, 0.6559], ["La", 0.1002, 0.2639, 0.7479], ["La", 0.551, 0.0771, 0.9382], ["O", 0.3191, 0.0191, 0.658], ["N", 0.6115, 0.7146, 0.8229], ["La", 0.1795, 0.6717, 0.937], ["Y", 0.4455, 0.1862, 0.8184], ["La", 0.7409, 0.1552, 0.8661], ["Y", 0.9228, 0.0455, 0.9135], ["Y", 0.9278, 0.6852, 0.7416], ["Y", 0.1829, 0.9924, 0.9397], ["Y", 0.5658, 0.3969, 0.9466], ["La", 0.199, 0.7789, 0.6406], ["La", 0.553, 0.1239, 0.6305], ["O", 0.5834, 0.5354, 0.9116], ["Y", 0.199, 0.1064, 0.6298], ["N", 0.1023, 0.2226, 0.604], ["La", 0.5388, 0.4434, 0.6252], ["O", 0.0474, 0.3246, 0.7913], ["O", 0.1375, 0.8058, 0.7607], ["N", 0.5542, 0.9177, 0.8618], ["Y", 0.7522, 0.5687, 0.6848], ["O", 0.628, 0.2919, 0.9119], ["O", 0.9752, 0.3322, 0.6502], ["N", 0.7726, 0.238, 0.6029], ["N", 0.7855, 0.1157, 0.8214], ["Y", 0.1582, 0.9995, 0.7811], ["O", 0.9956, 0.3993, 0.8627], ["La", 0.3656, 0.4814, 0.6958], ["O", 0.9465, 0.5683, 0.9109], ["O", 0.3322, 0.6737, 0.8043], ["O", 0.3008, 0.2805, 0.7252], ["O", 0.558, 0.4311, 0.8035], ["O", 0.8727, 0.5141, 0.7144], ["O", 0.6881, 0.6955, 0.6573], ["O", 0.3031, 0.2192, 0.7877], ["O", 0.7966, 0.1592, 0.916], ["O", 0.1214, 0.8794, 0.608], ["O", 0.9845, 0.0376, 0.7718], ["Y", 0.882, 0.1172, 0.6252], ["O", 0.8125, 0.7084, 0.7748], ["La", 0.5883, 0.712, 0.8704], ["Y", 0.8499, 0.3649, 0.9319], ["N", 0.4357, 0.5783, 0.6011], ["O", 0.9587, 0.6549, 0.6541], ["O", 0.6955, 0.3058, 0.9648], ["N", 0.8392, 0.7946, 0.7187], ["Y", 0.9494, 0.5692, 0.865], ["La", 0.1977, 0.4424, 0.6271], ["La", 0.5368, 0.3699, 0.8748], ["O", 0.7798, 0.6153, 0.9588], ["O", 0.1412, 0.8179, 0.964], ["O", 0.0247, 0.9003, 0.906], ["N", 0.6504, 0.3573, 0.6581], ["N", 0.4365, 0.4843, 0.9621], ["La", 0.5665, 0.9009, 0.812], ["O", 0.1697, 0.454, 0.7166], ["Y", 0.3511, 0.8332, 0.8807], ["O", 0.7698, 0.6129, 0.8664], ["Y", 0.119, 0.9736, 0.8635], ["Y", 0.4088, 0.5181, 0.8135], ["Y", 0.698, 0.1488, 0.7416], ["N", 0.8871, 0.1709, 0.7202], ["N", 0.3369, 0.6448, 0.903], ["O", 0.7257, 0.8265, 0.9148], ["O", 0.9845, 0.0734, 0.8674]]}, "structure_after_r2scan": {"lattice_angstrom": [[9.567, 5.524, 0.0], [-9.567, 5.524, 0.0], [0.0, 0.0, 49.436]], "sites_fractional": [["Ga", 0.0166, 0.5102, 0.5684], ["Ga", 0.16, 0.8426, 0.5704], ["Ga", 0.0034, 0.0078, 0.5638], ["Ga", 0.155, 0.3121, 0.5679], ["Ga", 0.3465, 0.6569, 0.569], ["Ga", 0.3528, 0.1768, 0.5706], ["Ga", 0.4901, 0.5128, 0.5666], ["Ga", 0.683, 0.8408, 0.5678], ["Ga", 0.4868, 0.9813, 0.5685], ["Ga", 0.6756, 0.3275, 0.5694], ["Ga", 0.8171, 0.6451, 0.569], ["Ga", 0.8221, 0.1837, 0.5675], ["N", 0.1816, 0.6809, 0.557], ["N", 0.3305, 0.9994, 0.556], ["N", 0.178, 0.1618, 0.5535], ["N", 0.3152, 0.4844, 0.5522], ["N", 0.5073, 0.8278, 0.5553], ["N", 0.5131, 0.3488, 0.5562], ["N", 0.6668, 0.6695, 0.5539], ["N", 0.8392, 0.0167, 0.5548], ["N", 0.6469, 0.1535, 0.5529], ["N", 0.842, 0.4947, 0.5546], ["N", 0.9877, 0.8278, 0.5561], ["N", 0.0004, 0.3365, 0.5547], ["Ga", 0.1695, 0.6693, 0.5164], ["Ga", 0.333, 0.0004, 0.5161], ["Ga", 0.17, 0.1676, 0.5145], ["Ga", 0.3307, 0.4981, 0.5141], ["Ga", 0.5009, 0.8328, 0.5155], ["Ga", 0.5023, 0.3357, 0.5162], ["Ga", 0.6669, 0.667, 0.515], ["Ga", 0.8332, 0.0026, 0.5149], ["Ga", 0.6635, 0.165, 0.5145], ["Ga", 0.8343, 0.4986, 0.5154], ["Ga", 0.9982, 0.8313, 0.5156], ["Ga", 0.0007, 0.3345, 0.5154], ["N", 0.0, 0.5, 0.5021], ["N", 0.1667, 0.8333, 0.5021], ["N", 0.0, 0.0, 0.5021], ["N", 0.1667, 0.3333, 0.5021], ["N", 0.3333, 0.6667, 0.5021], ["N", 0.3333, 0.1667, 0.5021], ["N", 0.5, 0.5, 0.5021], ["N", 0.6667, 0.8333, 0.5021], ["N", 0.5, 0.0, 0.5021], ["N", 0.6667, 0.3333, 0.5021], ["N", 0.8333, 0.6667, 0.5021], ["N", 0.8333, 0.1667, 0.5021], ["Ga", 0.0, 0.5, 0.4625], ["Ga", 0.1667, 0.8333, 0.4625], ["Ga", 0.0, 0.0, 0.4625], ["Ga", 0.1667, 0.3333, 0.4625], ["Ga", 0.3333, 0.6667, 0.4625], ["Ga", 0.3333, 0.1667, 0.4625], ["Ga", 0.5, 0.5, 0.4625], ["Ga", 0.6667, 0.8333, 0.4625], ["Ga", 0.5, 0.0, 0.4625], ["Ga", 0.6667, 0.3333, 0.4625], ["Ga", 0.8333, 0.6667, 0.4625], ["Ga", 0.8333, 0.1667, 0.4625], ["N", 0.1667, 0.6667, 0.4495], ["N", 0.3333, 1.0, 0.4495], ["N", 0.1667, 0.1667, 0.4495], ["N", 0.3333, 0.5, 0.4495], ["N", 0.5, 0.8333, 0.4495], ["N", 0.5, 0.3333, 0.4495], ["N", 0.6667, 0.6667, 0.4495], ["N", 0.8333, 1.0, 0.4495], ["N", 0.6667, 0.1667, 0.4495], ["N", 0.8333, 0.5, 0.4495], ["N", 0.0, 0.8333, 0.4495], ["N", 1.0, 0.3333, 0.4495], ["Ga", 0.1667, 0.6667, 0.4099], ["Ga", 0.3333, 1.0, 0.4099], ["Ga", 0.1667, 0.1667, 0.4099], ["Ga", 0.3333, 0.5, 0.4099], ["Ga", 0.5, 0.8333, 0.4099], ["Ga", 0.5, 0.3333, 0.4099], ["Ga", 0.6667, 0.6667, 0.4099], ["Ga", 0.8333, 1.0, 0.4099], ["Ga", 0.6667, 0.1667, 0.4099], ["Ga", 0.8333, 0.5, 0.4099], ["Ga", 0.0, 0.8333, 0.4099], ["Ga", 1.0, 0.3333, 0.4099], ["N", 0.0, 0.5, 0.397], ["N", 0.1667, 0.8333, 0.397], ["N", 0.0, 0.0, 0.397], ["N", 0.1667, 0.3333, 0.397], ["N", 0.3333, 0.6667, 0.397], ["N", 0.3333, 0.1667, 0.397], ["N", 0.5, 0.5, 0.397], ["N", 0.6667, 0.8333, 0.397], ["N", 0.5, 0.0, 0.397], ["N", 0.6667, 0.3333, 0.397], ["N", 0.8333, 0.6667, 0.397], ["N", 0.8333, 0.1667, 0.397], ["Ga", 0.0, 0.5, 0.3574], ["Ga", 0.1667, 0.8333, 0.3574], ["Ga", 0.0, 0.0, 0.3574], ["Ga", 0.1667, 0.3333, 0.3574], ["Ga", 0.3333, 0.6667, 0.3574], ["Ga", 0.3333, 0.1667, 0.3574], ["Ga", 0.5, 0.5, 0.3574], ["Ga", 0.6667, 0.8333, 0.3574], ["Ga", 0.5, 0.0, 0.3574], ["Ga", 0.6667, 0.3333, 0.3574], ["Ga", 0.8333, 0.6667, 0.3574], ["Ga", 0.8333, 0.1667, 0.3574], ["N", 0.1667, 0.6667, 0.3445], ["N", 0.3333, 1.0, 0.3445], ["N", 0.1667, 0.1667, 0.3445], ["N", 0.3333, 0.5, 0.3445], ["N", 0.5, 0.8333, 0.3445], ["N", 0.5, 0.3333, 0.3445], ["N", 0.6667, 0.6667, 0.3445], ["N", 0.8333, 1.0, 0.3445], ["N", 0.6667, 0.1667, 0.3445], ["N", 0.8333, 0.5, 0.3445], ["N", 0.0, 0.8333, 0.3445], ["N", 1.0, 0.3333, 0.3445], ["H", 0.3333, 1.0, 0.3238], ["H", 0.1667, 0.1667, 0.3238], ["H", 0.3333, 0.5, 0.3238], ["H", 0.5, 0.8333, 0.3238], ["H", 0.6667, 0.6667, 0.3238], ["H", 0.6667, 0.1667, 0.3238], ["H", 0.8333, 0.5, 0.3238], ["H", 0.0, 0.8333, 0.3238], ["H", 1.0, 0.3333, 0.3238], ["Ga", 0.0008, 0.4934, 0.9984], ["Ga", 0.1625, 0.8319, 0.0006], ["Ga", 0.0022, 0.0064, 0.9945], ["Ga", 0.1599, 0.3288, 0.013], ["Ga", 0.335, 0.6705, 0.0005], ["Ga", 0.3473, 0.1714, 0.9958], ["Ga", 0.4929, 0.5052, 0.9985], ["Ga", 0.6646, 0.851, 0.9997], ["Ga", 0.5124, 0.9951, 0.0017], ["Ga", 0.6747, 0.3318, 0.0015], ["Ga", 0.8266, 0.6638, 0.9954], ["Ga", 0.808, 0.1415, 0.9989], ["N", 0.1634, 0.663, 0.0123], ["N", 0.3389, 0.9997, 0.011], ["N", 0.1747, 0.1666, 0.0124], ["N", 0.3269, 0.501, 0.0146], ["N", 0.4949, 0.8264, 0.0163], ["N", 0.5076, 0.3407, 0.0117], ["N", 0.6645, 0.6743, 0.0103], ["N", 0.8413, 0.9997, 0.0135], ["N", 0.6655, 0.168, 0.016], ["N", 0.8392, 0.5044, 0.0116], ["N", 0.9939, 0.8338, 0.0107], ["N", 0.986, 0.3205, 0.0124], ["Ga", 0.1665, 0.6664, 0.052], ["Ga", 0.3349, 0.0003, 0.0514], ["Ga", 0.1674, 0.1603, 0.0526], ["Ga", 0.337, 0.5044, 0.0539], ["Ga", 0.5, 0.8328, 0.0541], ["Ga", 0.5007, 0.334, 0.0515], ["Ga", 0.6676, 0.669, 0.0508], ["Ga", 0.8351, 0.9999, 0.0522], ["Ga", 0.6664, 0.1669, 0.054], ["Ga", 0.8342, 0.502, 0.0516], ["Ga", 0.9971, 0.8329, 0.0508], ["Ga", 0.9927, 0.3317, 0.0532], ["N", 0.0, 0.5, 0.0655], ["N", 0.1667, 0.8333, 0.0655], ["N", 0.0, 0.0, 0.0655], ["N", 0.1667, 0.3333, 0.0655], ["N", 0.3333, 0.6667, 0.0655], ["N", 0.3333, 0.1667, 0.0655], ["N", 0.5, 0.5, 0.0655], ["N", 0.6667, 0.8333, 0.0655], ["N", 0.5, 0.0, 0.0655], ["N", 0.6667, 0.3333, 0.0655], ["N", 0.8333, 0.6667, 0.0655], ["N", 0.8333, 0.1667, 0.0655], ["Ga", 0.0, 0.5, 0.1051], ["Ga", 0.1667, 0.8333, 0.1051], ["Ga", 0.0, 0.0, 0.1051], ["Ga", 0.1667, 0.3333, 0.1051], ["Ga", 0.3333, 0.6667, 0.1051], ["Ga", 0.3333, 0.1667, 0.1051], ["Ga", 0.5, 0.5, 0.1051], ["Ga", 0.6667, 0.8333, 0.1051], ["Ga", 0.5, 0.0, 0.1051], ["Ga", 0.6667, 0.3333, 0.1051], ["Ga", 0.8333, 0.6667, 0.1051], ["Ga", 0.8333, 0.1667, 0.1051], ["N", 0.1667, 0.6667, 0.118], ["N", 0.3333, 1.0, 0.118], ["N", 0.1667, 0.1667, 0.118], ["N", 0.3333, 0.5, 0.118], ["N", 0.5, 0.8333, 0.118], ["N", 0.5, 0.3333, 0.118], ["N", 0.6667, 0.6667, 0.118], ["N", 0.8333, 1.0, 0.118], ["N", 0.6667, 0.1667, 0.118], ["N", 0.8333, 0.5, 0.118], ["N", 0.0, 0.8333, 0.118], ["N", 1.0, 0.3333, 0.118], ["Ga", 0.1667, 0.6667, 0.1576], ["Ga", 0.3333, 1.0, 0.1576], ["Ga", 0.1667, 0.1667, 0.1576], ["Ga", 0.3333, 0.5, 0.1576], ["Ga", 0.5, 0.8333, 0.1576], ["Ga", 0.5, 0.3333, 0.1576], ["Ga", 0.6667, 0.6667, 0.1576], ["Ga", 0.8333, 1.0, 0.1576], ["Ga", 0.6667, 0.1667, 0.1576], ["Ga", 0.8333, 0.5, 0.1576], ["Ga", 0.0, 0.8333, 0.1576], ["Ga", 1.0, 0.3333, 0.1576], ["N", 0.0, 0.5, 0.1706], ["N", 0.1667, 0.8333, 0.1706], ["N", 0.0, 0.0, 0.1706], ["N", 0.1667, 0.3333, 0.1706], ["N", 0.3333, 0.6667, 0.1706], ["N", 0.3333, 0.1667, 0.1706], ["N", 0.5, 0.5, 0.1706], ["N", 0.6667, 0.8333, 0.1706], ["N", 0.5, 0.0, 0.1706], ["N", 0.6667, 0.3333, 0.1706], ["N", 0.8333, 0.6667, 0.1706], ["N", 0.8333, 0.1667, 0.1706], ["Ga", 0.0, 0.5, 0.2101], ["Ga", 0.1667, 0.8333, 0.2101], ["Ga", 0.0, 0.0, 0.2101], ["Ga", 0.1667, 0.3333, 0.2101], ["Ga", 0.3333, 0.6667, 0.2101], ["Ga", 0.3333, 0.1667, 0.2101], ["Ga", 0.5, 0.5, 0.2101], ["Ga", 0.6667, 0.8333, 0.2101], ["Ga", 0.5, 0.0, 0.2101], ["Ga", 0.6667, 0.3333, 0.2101], ["Ga", 0.8333, 0.6667, 0.2101], ["Ga", 0.8333, 0.1667, 0.2101], ["N", 0.1667, 0.6667, 0.2231], ["N", 0.3333, 1.0, 0.2231], ["N", 0.1667, 0.1667, 0.2231], ["N", 0.3333, 0.5, 0.2231], ["N", 0.5, 0.8333, 0.2231], ["N", 0.5, 0.3333, 0.2231], ["N", 0.6667, 0.6667, 0.2231], ["N", 0.8333, 1.0, 0.2231], ["N", 0.6667, 0.1667, 0.2231], ["N", 0.8333, 0.5, 0.2231], ["N", 0.0, 0.8333, 0.2231], ["N", 1.0, 0.3333, 0.2231], ["H", 0.3333, 1.0, 0.2437], ["H", 0.1667, 0.1667, 0.2437], ["H", 0.3333, 0.5, 0.2437], ["H", 0.5, 0.8333, 0.2437], ["H", 0.6667, 0.6667, 0.2437], ["H", 0.6667, 0.1667, 0.2437], ["H", 0.8333, 0.5, 0.2437], ["H", 0.0, 0.8333, 0.2437], ["H", 1.0, 0.3333, 0.2437], ["N", 0.394, 0.4795, 0.8561], ["N", 0.6516, 0.9954, 0.9738], ["La", 0.5427, 0.7879, 0.632], ["La", 0.9596, 0.3908, 0.6944], ["N", 0.4858, 0.1229, 0.7297], ["La", 0.1795, 0.7542, 0.8102], ["O", 0.1427, 0.2777, 0.9119], ["Y", 0.2055, 0.4362, 0.88], ["O", 0.6597, 0.3005, 0.8431], ["O", 0.4471, 0.9173, 0.6061], ["Y", 0.8742, 0.7874, 0.6276], ["Y", 0.7844, 0.875, 0.756], ["O", 0.0675, 0.5499, 0.6063], ["O", 0.3198, 0.3373, 0.6581], ["O", 0.1533, 0.7809, 0.8588], ["N", 0.3639, 0.1887, 0.9572], ["O", 0.7503, 0.8777, 0.6041], ["N", 0.7682, 0.5767, 0.605], ["N", 0.4089, 0.2078, 0.6076], ["La", 0.9958, 0.1359, 0.8186], ["O", 0.3395, 0.9329, 0.9178], ["N", 0.3745, 0.9885, 0.7947], ["N", 0.0285, 0.0589, 0.9572], ["O", 0.3654, 0.7074, 0.9639], ["O", 0.937, 0.5886, 0.8195], ["La", 0.8372, 0.97, 0.686], ["O", 0.7046, 0.3109, 0.7697], ["La", 0.3771, 0.9045, 0.7506], ["La", 0.8573, 0.3544, 0.8045], ["Y", 0.8278, 0.6979, 0.9158], ["O", 0.0748, 0.9451, 0.8199], ["O", 0.0254, 0.4645, 0.9616], ["N", 0.9725, 0.0046, 0.6491], ["La", 0.2069, 0.3096, 0.9541], ["O", 0.6128, 0.9376, 0.758], ["O", 0.6878, 0.0096, 0.6525], ["O", 0.3429, 0.1477, 0.8562], ["La", 0.4223, 0.209, 0.6899], ["La", 0.5114, 0.3414, 0.7537], ["Y", 0.5091, 0.6761, 0.9352], ["O", 0.5579, 0.4657, 0.7104], ["Y", 0.8599, 0.4553, 0.6274], ["Y", 0.7511, 0.6294, 0.8147], ["O", 0.3154, 0.6533, 0.6557], ["La", 0.0994, 0.2678, 0.747], ["La", 0.5634, 0.0779, 0.9367], ["O", 0.3139, 0.0216, 0.658], ["N", 0.6159, 0.725, 0.822], ["La", 0.183, 0.6747, 0.9371], ["Y", 0.4523, 0.1979, 0.817], ["La", 0.7444, 0.1619, 0.8656], ["Y", 0.9267, 0.0499, 0.9135], ["Y", 0.9262, 0.6921, 0.7411], ["Y", 0.1856, 0.9942, 0.9388], ["Y", 0.5686, 0.401, 0.9463], ["La", 0.1942, 0.7846, 0.6411], ["La", 0.5519, 0.1279, 0.6314], ["O", 0.5865, 0.5413, 0.9115], ["Y", 0.1973, 0.1143, 0.6302], ["N", 0.1007, 0.2285, 0.6039], ["La", 0.5357, 0.4468, 0.6251], ["O", 0.0485, 0.3311, 0.7903], ["O", 0.1343, 0.8136, 0.76], ["N", 0.5554, 0.9259, 0.8619], ["Y", 0.7476, 0.573, 0.6845], ["O", 0.6335, 0.2976, 0.9111], ["O", 0.9701, 0.335, 0.6498], ["N", 0.7684, 0.2451, 0.6016], ["N", 0.7871, 0.1244, 0.8204], ["Y", 0.1618, 0.0087, 0.7804], ["O", 0.0022, 0.4095, 0.8627], ["La", 0.3628, 0.4863, 0.6948], ["O", 0.9498, 0.5761, 0.9105], ["O", 0.3348, 0.6831, 0.805], ["O", 0.2957, 0.2797, 0.7231], ["O", 0.5573, 0.4401, 0.8034], ["O", 0.8702, 0.5219, 0.7139], ["O", 0.6837, 0.6974, 0.6565], ["O", 0.3088, 0.2277, 0.7857], ["O", 0.8034, 0.1669, 0.9158], ["O", 0.1191, 0.882, 0.6075], ["O", 0.9845, 0.0409, 0.7711], ["Y", 0.8816, 0.1234, 0.6252], ["O", 0.8041, 0.7045, 0.7737], ["La", 0.5942, 0.7213, 0.8697], ["Y", 0.8521, 0.3734, 0.9314], ["N", 0.432, 0.583, 0.6003], ["O", 0.9557, 0.6585, 0.6542], ["O", 0.6925, 0.3035, 0.9644], ["N", 0.8402, 0.8048, 0.7184], ["Y", 0.9535, 0.5785, 0.8647], ["La", 0.1946, 0.4479, 0.6271], ["La", 0.54, 0.3763, 0.8742], ["O", 0.7819, 0.6158, 0.9586], ["O", 0.1438, 0.8226, 0.9636], ["O", 0.028, 0.9061, 0.905], ["N", 0.648, 0.3645, 0.6574], ["N", 0.4454, 0.4941, 0.962], ["La", 0.5672, 0.9091, 0.8117], ["O", 0.1716, 0.4613, 0.7162], ["Y", 0.351, 0.8362, 0.8803], ["O", 0.7734, 0.6223, 0.8664], ["Y", 0.1235, 0.9845, 0.8628], ["Y", 0.411, 0.5288, 0.8134], ["Y", 0.6984, 0.1548, 0.7426], ["N", 0.8865, 0.1816, 0.7198], ["N", 0.3372, 0.6482, 0.9028], ["O", 0.7293, 0.833, 0.9146], ["O", 0.9852, 0.0799, 0.8667]]}, "definitions": "The barrier for holes is the channel's valence edge less the insulator's, and that for electrons is the insulator's conduction edge less the channel's. By our own rule, the glass's valence edge passes over one filled level for every 20 anions, which in oxides usually puts it 0.2 to 0.7 eV under the highest, and with nitrogen can put it further. Its conduction edge passes over up to as many empty levels that are spread over fewer than ten atoms.", "run_times": ["r²SCAN and HSE06 on the channel's crystal (4 atoms): 11 s on 16 vCPUs (Intel Xeon).", "melt, quench and vibrations of the glass with PET-MAD, 6 runs (97 atoms): 1,298 to 1,517 s each on 4 vCPUs (AMD EPYC).", "r²SCAN relaxation of the glass in the DFT code, 6 runs (97 atoms): 218 to 1,048 s each on 16 vCPUs (AMD EPYC, Intel Xeon).", "levels of the glass in the DFT code, once with HSE06 and twice with dielectric-dependent PBE0, 6 runs (97 atoms): 359 to 1,038 s each on 16 vCPUs (Intel Xeon).", "melt and quench of the insulator on the channel with PET-MAD, 10 runs (277 atoms): 1,206 to 1,757 s each on 16 vCPUs (AMD EPYC).", "r²SCAN relaxation of the stack in the DFT code, 10 runs (367 atoms): 575 to 2,028 s each on 16 vCPUs (AMD EPYC, Intel Xeon)."]}